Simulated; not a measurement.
{"material": "amorphous Zr₇₀Al₁₂Nb₁₀Si₈ oxide", "family": "optical oxide films and glasses", "design": {"base": "Zr", "second": "Nb", "second_percent": 10, "third": "Al", "third_percent": 12, "fourth": "Si", "fourth_percent": 8}, "nominal_atomic_percent": {"Al": 4.01, "Nb": 3.34, "O": 66.56, "Si": 2.68, "Zr": 23.41}, "method": "One cell of this glass, which learned potentials quenched from the melt and DFT then relaxed. One cell's values scatter about the glass's. Springs kept the hot anions from pairing. So fast a quench leaves more disorder than a real glass has, and the composition may really crystallise or unmix. VASP then calculated the cells in r²SCAN+rVV10 at one k-point, without spin. A cell counts as relaxed if no force is over 0.15 eV/Å. A learned potential proposes how the ions follow a strain or a field, and directions in which it slides are pinned. That can leave one cell's modulus a fifth too high. The moduli are Voigt's averages, an upper bound. Neighbours are counted within 1.32 times the cation's usual distance to its three nearest anions, and their means are over the cations. The mean bond length averages each kind of bond's median. The formation energy is from the elements' crystals and molecules, whose runs had their own cutoff and k-meshes, with no correction. The electrons' responses are plain r²SCAN's. The spectrum is of independent electrons on a finer mesh, with the empty bands raised by HSE06's shift. Tauc's line is fitted where α is 30,000 to 200,000 per cm, and no gap is given where it ends well below the cells' lowest transitions. The index is at 633 nm, from ε∞ in a finite field, with that spectrum's dispersion.", "check_against_measurements": {"summary": "Against measurements on dense films and bulk glasses of oxides and oxynitrides, this method's mean error, and its root-mean-square error in a change, were: density 1% low and 5% (45 cases); Young's modulus 18% low and 21% (29 cases); index 1% high and 3% (34 cases); dielectric constant κ 3% low and 37% (76 cases); Tauc gap 13% low and 23% (31 cases, and 1 with no value). Over amorphous materials of all sorts, they were 1% high and 2% for 50 bond lengths, and 1% high and 13% for 53 coordination numbers. No formation energy or thermal conductivity was compared.", "properties": {"density": {"bar": "met", "least_change_taken_as_resolved": "12%"}, "Young's modulus": {"bar": "missed, with an error in a change of 21% (23% among films), against a bar of 11% and 64% for predicting no change", "least_change_taken_as_resolved": "26%"}, "refractive index": {"bar": "missed, with an error in a change of 4.1% among films, against a bar of 3.5% and 19% for predicting no change", "least_change_taken_as_resolved": "7%"}, "dielectric constant κ": {"bar": "missed, with an error in a change of 37% (45% among films), against a bar of 15% and 90% for predicting no change", "least_change_taken_as_resolved": "57%"}, "Tauc gap": {"bar": "missed, with an error in a change of 23%, against a bar of 9% and 39% for predicting no change", "least_change_taken_as_resolved": "26%"}, "mean bond length": {"bar": "missed, with an error in a change of 2.7% among films, against a bar of 2% and 22% for predicting no change", "least_change_taken_as_resolved": "4%"}, "mean coordination number": {"bar": "missed, with an error in a change of 13% (15% among films), against a bar of 10% and 69% for predicting no change", "least_change_taken_as_resolved": "17%"}}}, "known_limit": "In the comparison with measurements, five of nine films with much La or Zr had a calculated κ of 1.6 to 1.8 times the measured one, though two of LaLuO₃ had a third too little. So a rise in κ that comes from adding either may not be real.", "atoms_in_the_cell": {"Al": 4, "Nb": 4, "O": 66, "Si": 2, "Zr": 23}, "density_g_per_cm3": 4.938, "youngs_modulus_gpa": 119.278, "mean_coordination": 5.909, "mean_bond_length_angstrom": 2.058, "formation_energy_ev_per_atom": -3.441, "static_dielectric_constant": 20.063, "refractive_index": 2.103, "tauc_gap_ev": 4.782, "bulk_modulus_gpa": 117.142, "shear_modulus_gpa": 44.831, "electronic_dielectric_constant": 4.267, "hse06_gap_between_levels_at_gamma_ev": 4.803, "failures": [], "structure_from_the_learned_potential": {"cubic_cell_side_angstrom": 10.759, "positions_angstrom": {"Al": [[3.175, 7.115, 4.394], [10.028, 5.13, 6.775], [3.46, 8.24, 1.236], [8.228, 2.994, 5.842]], "Nb": [[7.866, 9.642, 4.454], [5.976, 2.486, 3.28], [5.177, 2.896, 10.266], [6.002, 10.287, 10.636]], "O": [[3.426, 3.731, 6.389], [1.68, 8.261, 1.687], [9.923, 10.106, 1.991], [10.209, 7.605, 2.928], [2.734, 2.276, 8.353], [4.894, 4.006, 3.524], [5.242, 4.083, 8.695], [0.469, 3.166, 9.257], [7.836, 8.013, 8.067], [7.572, 8.822, 2.815], [0.41, 6.037, 8.087], [5.048, 9.616, 8.356], [10.282, 6.629, 5.81], [10.693, 9.169, 7.281], [2.541, 10.312, 9.258], [4.996, 2.649, 1.427], [2.098, 3.484, 2.169], [3.513, 3.981, 10.538], [7.177, 0.255, 1.021], [7.835, 0.627, 3.718], [2.78, 8.33, 7.585], [4.512, 7.815, 5.355], [4.999, 1.622, 6.815], [3.388, 10.511, 5.578], [9.958, 0.897, 8.37], [8.269, 10.493, 6.534], [5.055, 1.099, 9.846], [10.182, 6.994, 0.532], [5.045, 0.926, 3.557], [8.003, 6.185, 10.104], [1.283, 0.818, 6.973], [7.654, 7.562, 5.157], [5.648, 5.074, 0.57], [8.075, 5.902, 2.435], [6.131, 9.797, 5.476], [2.694, 5.763, 3.26], [2.348, 2.44, 4.509], [7.351, 0.019, 9.028], [1.575, 1.463, 0.436], [10.592, 2.208, 2.434], [9.54, 1.68, 0.097], [4.662, 9.648, 0.966], [9.523, 9.236, 10.271], [0.974, 5.118, 0.269], [5.761, 6.852, 8.712], [0.677, 4.055, 6.371], [0.648, 0.414, 4.188], [9.735, 9.453, 4.701], [2.313, 6.063, 5.672], [3.398, 6.375, 0.976], [5.997, 5.531, 6.235], [6.94, 8.445, 10.611], [3.639, 8.064, 10.059], [3.958, 8.086, 2.994], [7.476, 2.424, 7.42], [9.605, 2.049, 5.566], [2.978, 5.729, 8.435], [6.656, 2.916, 5.044], [7.59, 2.934, 2.254], [7.102, 3.012, 10.256], [9.356, 4.123, 0.148], [1.751, 8.287, 4.715], [2.617, 10.419, 2.834], [9.149, 4.456, 8.209], [0.119, 5.157, 3.434], [8.768, 4.654, 5.524]], "Si": [[7.138, 7.362, 9.392], [3.504, 9.109, 8.78]], "Zr": [[1.675, 4.446, 4.579], [0.934, 6.383, 1.883], [10.345, 0.342, 5.988], [8.845, 2.598, 9.101], [7.566, 4.672, 1.001], [0.724, 9.317, 3.303], [4.235, 5.976, 9.844], [1.977, 4.154, 7.968], [8.919, 1.148, 1.942], [9.115, 9.701, 8.459], [5.421, 3.72, 6.75], [1.784, 1.458, 2.821], [10.106, 5.661, 9.785], [1.18, 7.621, 6.666], [3.822, 4.533, 1.834], [9.033, 6.281, 4.211], [2.998, 1.549, 6.28], [6.372, 0.262, 7.274], [6.097, 7.429, 6.456], [1.291, 1.064, 9.123], [0.469, 3.121, 0.661], [8.941, 8.452, 1.26], [4.334, 9.791, 4.091]]}}, "structure_relaxed_by_dft": {"cubic_cell_side_angstrom": 10.746, "positions_angstrom": {"Al": [[3.171, 7.093, 4.416], [9.998, 5.14, 6.757], [3.457, 8.247, 1.247], [8.224, 2.981, 5.836]], "Nb": [[7.826, 9.64, 4.446], [6.018, 2.42, 3.262], [5.161, 2.895, 10.221], [5.992, 10.286, 10.644]], "O": [[3.394, 3.74, 6.355], [1.679, 8.265, 1.666], [9.874, 10.042, 1.963], [10.218, 7.582, 2.936], [2.761, 2.283, 8.362], [4.922, 3.943, 3.557], [5.209, 4.066, 8.654], [0.457, 3.155, 9.238], [7.794, 8.029, 8.043], [7.516, 8.836, 2.806], [0.399, 6.041, 8.048], [5.049, 9.599, 8.334], [10.249, 6.644, 5.786], [10.685, 9.172, 7.272], [2.554, 10.304, 9.242], [5.06, 2.653, 1.423], [2.113, 3.495, 2.171], [3.537, 3.97, 10.565], [7.138, 0.325, 1.037], [7.751, 0.668, 3.695], [2.784, 8.292, 7.596], [4.498, 7.812, 5.365], [4.991, 1.636, 6.806], [3.366, 10.469, 5.612], [9.946, 0.883, 8.398], [8.263, 10.472, 6.528], [5.054, 1.09, 9.818], [10.236, 6.951, 0.556], [5.013, 0.905, 3.553], [8.021, 6.225, 10.098], [1.265, 0.871, 6.975], [7.648, 7.572, 5.129], [5.643, 5.128, 0.585], [8.115, 6.052, 2.322], [6.112, 9.794, 5.483], [2.752, 5.72, 3.307], [2.346, 2.417, 4.505], [7.344, 0.02, 9.037], [1.581, 1.468, 0.45], [10.597, 2.202, 2.445], [9.536, 1.69, 0.116], [4.645, 9.658, 0.988], [9.419, 9.094, 10.259], [1.0, 5.089, 0.225], [5.745, 6.822, 8.697], [0.648, 4.059, 6.345], [0.658, 0.397, 4.173], [9.695, 9.459, 4.67], [2.298, 6.055, 5.697], [3.332, 6.358, 0.996], [6.0, 5.544, 6.209], [6.858, 8.431, 10.603], [3.66, 8.063, 10.064], [3.947, 8.054, 2.997], [7.485, 2.408, 7.413], [9.587, 2.028, 5.524], [2.937, 5.71, 8.471], [6.655, 2.888, 5.046], [7.63, 2.975, 2.257], [7.086, 3.055, 10.228], [9.347, 4.133, 0.142], [1.751, 8.275, 4.701], [2.617, 10.387, 2.822], [9.135, 4.456, 8.191], [0.151, 5.148, 3.407], [8.75, 4.644, 5.499]], "Si": [[7.113, 7.368, 9.377], [3.516, 9.097, 8.769]], "Zr": [[1.693, 4.414, 4.576], [1.0, 6.351, 1.858], [10.338, 0.33, 5.969], [8.835, 2.599, 9.102], [7.561, 4.68, 0.999], [0.715, 9.291, 3.274], [4.213, 5.979, 9.853], [1.956, 4.145, 7.94], [8.931, 1.118, 1.95], [9.107, 9.692, 8.464], [5.397, 3.738, 6.689], [1.795, 1.452, 2.799], [10.116, 5.664, 9.766], [1.18, 7.612, 6.664], [3.873, 4.518, 1.873], [9.038, 6.274, 4.194], [2.998, 1.532, 6.273], [6.373, 0.283, 7.271], [6.096, 7.449, 6.454], [1.306, 1.078, 9.122], [0.466, 3.128, 0.672], [8.886, 8.313, 1.288], [4.294, 9.766, 4.091]]}}, "run_times": ["melt and quench on the learned potential PET-MAD-S 1.6 (with VASP's single points, to correct its pressure), 6 runs (96 to 102 atoms): 6,523 to 7,378 s each on 4 vCPUs (AMD EPYC).", "r²SCAN+rVV10 relaxation in VASP, 6 runs (96 to 102 atoms): 404 to 1,354 s each on 16 vCPUs (AMD EPYC).", "r²SCAN response to a field in VASP, 4 runs (96 to 102 atoms): 1,403 to 3,490 s each on 16 vCPUs (AMD EPYC).", "r²SCAN+rVV10 force constants in VASP, 4 runs (96 to 102 atoms): 505 to 749 s each on 16 vCPUs (AMD EPYC).", "r²SCAN+rVV10 elastic constants in VASP, 6 runs (96 to 102 atoms): 767 to 1,900 s each on 16 vCPUs (AMD EPYC).", "HSE06 levels in VASP, 4 runs (96 to 102 atoms): 165 to 332 s each on 16 vCPUs (AMD EPYC, Intel Xeon).", "r²SCAN optical spectrum in VASP, 4 runs (96 to 102 atoms): 548 to 1,302 s each on 16 vCPUs (AMD EPYC, Intel Xeon)."]}